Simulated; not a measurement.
{"formula": "BiNbO4", "space_group": "P-1", "property": "point defect", "of": {"defect": "Ti on Nb's site", "site": ["Nb", "2i", 0.255, 0.6747, 0.1779]}, "method": {"name": "r²SCAN supercell at one k-point, searched from several starting structures in PBEsol, relaxed in VASP, given its energies by single points in our DFT code, corrected for its size, and set against HSE06's band edges", "program": "VASP 6.6.1 for the supercells' structures, with our DFT code for their energies, our DFT code for the band edges and the permittivity, and pydefect 0.10.1 for the correction", "known_error": "Twenty-four acceptors' levels were 0.26 eV from measured ones on average, and mostly too deep, and localised holes were up to 0.8 eV too deep; formation energies were 0.5 eV off for Schottky and Frenkel pairs, nearly all in halides, and a like calculation of neutral oxygen vacancies was 0.8 eV off. All those tests but the oxygen vacancies' had VASP's energies for the supercells, and not our DFT code's. The cells weren't relaxed again in our DFT code, which would usually change the energies only slightly."}, "notes": ["Where Ti has a partly filled d or f shell, its levels are less sure, since r²SCAN misplaces such a shell.", "This Ti has no valence electron left to give once the defect's charge is −1, so at +1 the further holes are on the host's atoms. Only the nearest neighbours are listed, so longer bonds may be left out. In such a compound of Bi and Nb, HSE06's gap may be too wide as well as too narrow, and the levels' depths err with it. The edges' error also passes into the formation energies of charged states, and of those with a shallow or localised carrier.", "The remaining notes are on the crystal's structure and ground state.", "A real form can lie above another if it is made at high pressure or temperature. DFT can also misrank two forms, as r²SCAN puts rutile above anatase, and hcp Co above bcc.", "With spin–orbit coupling a gap in r²SCAN is usually too narrow, so it needn't be nearer the real one than the gap without."], "caution": "Some of these results are doubtful; see the notes after them.", "structure": {"cell": {"a": 5.543, "b": 7.651, "c": 7.973, "alpha": 77.79, "beta": 89.74, "gamma": 92.86}, "sites": [["Bi", "2i", 0.2169, 0.1667, 0.1264], ["Bi", "2i", 0.2651, 0.1219, 0.6282], ["Nb", "2i", 0.255, 0.6747, 0.1779], ["Nb", "2i", 0.2768, 0.6554, 0.6783], ["O", "2i", 0.0386, 0.8442, 0.6472], ["O", "2i", 0.0626, 0.4534, 0.7177], ["O", "2i", 0.0586, 0.894, 0.1765], ["O", "2i", 0.2011, 0.6704, 0.9515], ["O", "2i", 0.3434, 0.6808, 0.4472], ["O", "2i", 0.4209, 0.448, 0.2286], ["O", "2i", 0.4599, 0.1701, 0.8612], ["O", "2i", 0.4943, 0.104, 0.3219]], "relaxed_in": "r²SCAN", "starting_structure": "a measured one from the Crystallography Open Database"}, "values": {"host_band_gap_eV": 3.84, "stable_charges": null, "transition_levels": [{"charges": "0/-1", "above_valence_band_eV": null, "below_conduction_band_eV": null}], "formation_energy_with_fermi_level_at_valence_band_top_eV": {"0": null, "-1": 1.95}, "formation_energy_with_fermi_level_in_mid_gap_eV": 0.03, "growth_for_these_energies": {"favours_the_defect": "most", "chemical_potentials_from_elements_at_0_K_eV": {"Ti": -7.79, "Nb": -7.62}, "in_equilibrium_with": ["O₂ gas at 1000 K and 1 bar", "solid Bi₃TiNbO₉ from the Materials Project", "solid Bi₂Ti₄O₁₁ from the Materials Project"]}, "unpaired_electrons": {"0": 1, "-1": 0}}, "ground_state": {"method": "r²SCAN", "program": "our DFT code", "energy_above_hull_meV_per_atom": 8, "magnetic_order": "none"}, "notes_on_the_results": {"notes": ["Charges from +1 to −1 were calculated, in a supercell of 72 atoms whose images lie 9.7 Å apart. There, at one mean-value k-point, away from Γ, VASP relaxed ten defect structures with PBEsol, and then, with r²SCAN, the best at each charge that the defect held. A relaxation stops, often at its first step in the second functional, once it is predicted to gain under 4 meV more in the first or 8 meV in the second, and that gain is counted. One that runs out of steps may have up to 50 meV left. The size correction (after Kumagai and Oba) uses a static permittivity of 23 to 68 by axis. Of two sites it is on the one that is lowest at a charge of −1, by 0.02 eV in PBEsol. Its other charges were started only there, and on another site its levels may differ.", "Aligned by the mean electrostatic potential, HSE06's valence-band top lies 0.48 eV below r²SCAN's, and its conduction-band bottom 0.33 eV above r²SCAN's, whose gap is 3.03 eV with the supercell's settings. These values leave out spin–orbit coupling, which narrows the ground state's gap by 0.11 eV. Unless it is said below, a deep level stays put while those edges move, so its depth changes by that edge's shift.", "The formation energies and levels are from single points in our DFT code with r²SCAN, at the same k-point, on the structures that VASP relaxed: the perfect cell's and the defect's at charges of +1, 0 and −1, and also as the trapped hole distorts it. The elements' energies are our DFT code's too, as the chemical potentials are. The structures, the spins, the orbitals that decide which states count and the relaxation that follows a capture are VASP's. So are r²SCAN's own gap and band edges above.", "At a charge of −1, it has 6 O at 1.82 to 2.21 Å, where Nb had 6 O at 1.84 to 2.21 Å. At a charge of +1, it has 6 O at 1.87 to 2.09 Å, where Nb had 6 O at 1.84 to 2.21 Å.", "The following capture's numbers are only for information, and aren't settled, since the energy of one of its two charges isn't. At a charge of 0 the defect can capture an electron from the conduction-band bottom, which frees 3.50 eV. The atoms then move, by 1.8 amu^½ Å in mass-weighted distance, and give 0.61 eV to phonons, so the emission peaks at 2.89 eV. Of that relaxation, 0.25 eV is the correction for the cell's size, mostly for the ions' polarisation beyond it. The motion and its forces are only those within the cell. By the forces that set off that motion, the phonons' mean energy is 65 meV, and so the Huang–Rhys factor is 9.4. That makes the band 0.47 eV wide at half its height in the cold, and 0.51 eV at 300 K. The two states' parabolas cross 3.4 eV up, which is the classical barrier to capture without light. Any error in HSE06's gap passes into these energies. This capture is at the level (0/−1), 0.34 eV above the valence-band top and 3.50 eV below the conduction-band bottom. That isn't among the levels above, since the state at a charge of 0 misses being stable by 0.34 eV where it comes nearest. In that state the hole traps itself. 21% of its orbital is on one O, with 18% on one Bi and 23% in all on three more O, up to 4.6 Å away. The first O's bond to Ti, of 1.88 Å, lengthens by 0.08 Å, and its 2 bonds to Bi, of 2.24 to 2.39 Å, change by between −0.07 and +0.07 Å.", "At a charge of +1, but for the move of the valence-band top to HSE06's, holes are bound hardly more deeply than in the perfect crystal, if at all, and may lie on the host. So that charge isn't counted. The charge 0 misses being stable by 0.34 eV. But its hole is taken to move with the valence-band top from r²SCAN to HSE06, which adds 0.48 eV, while those at +1 aren't, in much the same structure. So it may be stable, and its energy and levels aren't settled. Whether a charge more positive than 0 is stable isn't known, since that turns on an energy that this method can't give.", "These numbers aren't settled, and are only for information. The charges that came out stable are +1 and −1. With the Fermi level at the valence-band top, the formation energy came out at 0.59 eV at a charge of +1 and 1.61 eV at 0. A localised carrier's energy is from an orbital of the distorted cell without it, and moves with its band edge from r²SCAN to HSE06. Counted from the valence-band top, the runs put the level (+1/−1) at 0.68 eV.", "O₂ is taken as no richer than at 1000 K and 1 bar, and all else is at 0 K. With the Fermi level less than 1.90 eV below the conduction-band bottom its energy is below zero, so it would form until it had pushed the Fermi level back.", "The remaining notes are on the crystal's structure and ground state.", "The crystal lies 8 meV per atom above another structure of this formula, a measured one (COD 1532718) in space group Pnna.", "Without spin–orbit coupling, a wide gap in r²SCAN of an oxide of Bi is typically within about 10% of the measured edge of absorption."]}, "run_times": {"this_property": ["Our DFT code, r²SCAN single point, 6 runs: from 16 s (24 atoms, 30 k-points) to 1.7 min (72 atoms, 1 k-point, spin-polarised) on 4 vCPUs, summing to 4.9 min.", "Our DFT code, HSE06 single point with band energies (24 atoms, 18 k-points, bands at 1 k-point): 85 s on 16 vCPUs (AMD EPYC).", "Our DFT code, r²SCAN single point with band energies (24 atoms, 64 k-points, bands at 4 k-points): 11 s on 16 vCPUs (AMD EPYC).", "Our DFT code, r²SCAN single point with band energies (24 atoms, 64 k-points, bands at 13 k-points): 70 s on 4 vCPUs (Intel Xeon).", "Our DFT code, r²SCAN DFPT Γ-point phonons, permittivity and Born charges with their ground state (24 atoms, 30 k-points, further k-points of its own for the field's response): 92 s on 16 vCPUs (AMD EPYC).", "pydefect, finite-size charge corrections, 19 runs: 2 to 3 s each on 4 vCPUs, summing to 43 s.", "Its runs, timed or not, include those on the perfect crystal, and any on an element, but not those behind its hull of competing phases."]}}